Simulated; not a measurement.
{"formula": "C12H8F2N2", "space_group": "P2_1/c", "property": "spin–orbit splittings at the band edges", "method": {"name": "r²SCAN with spin–orbit coupling", "program": "dft", "known_error": "In our tests on 11 semiconductors with no atom heavier than tellurium, r²SCAN's split-off energies were typically 5% under the measured ones (in Carrier and Wei, arXiv:cond-mat/0403409), while its gaps are usually too narrow, and its spin splittings have had only one test against measurement (Sakano et al., arXiv:1205.3005)."}, "notes": ["The bands, and so the gap, were made self-consistent with spin–orbit coupling, with no atom moved.", "The crystal has an inversion, which with time reversal keeps every level twofold, so no band's spins are split.", "Coordinates of k are in the reciprocal axes of the conventional cell."], "caution": "The crystal's structure or ground state is in some doubt; see the notes after the results.", "structure": {"cell": {"a": 9.754, "b": 3.652, "c": 12.963, "beta": 95.8}, "sites": [["C", "4e", 0.1159, 0.1176, 0.337], ["C", "4e", 0.1506, 0.5233, 0.9369], ["C", "4e", 0.2115, 0.1244, 0.2653], ["C", "4e", 0.2852, 0.6498, 0.9615], ["C", "4e", 0.3446, 0.5072, 0.7924], ["C", "4e", 0.3825, 0.6435, 0.8912], ["H", "4e", 0.0123, 0.2202, 0.3183], ["H", "4e", 0.1834, 0.2342, 0.1882], ["H", "4e", 0.4193, 0.5053, 0.736], ["H", "4e", 0.4849, 0.749, 0.914], ["N", "4e", 0.0614, 0.5441, 0.0147], ["F", "4e", 0.3212, 0.7124, 0.5567]], "relaxed_in": "r²SCAN+rVV10", "starting_structure": "a measured one from the Crystallography Open Database"}, "values": {"r²SCAN_gap_without_the_coupling_eV": 1.85, "r²SCAN_gap_with_the_coupling_eV": 1.85, "valence_top_at": "near k = (0.08, 0, 0.25)", "conduction_bottom_at": "zone-boundary point k = (0, 0.5, 0)", "valence_spin_splitting_meV": 0, "valence_spin_splitting_coefficient_α_eV_Å": 0, "conduction_spin_splitting_meV": 0, "conduction_spin_splitting_coefficient_α_eV_Å": 0}, "ground_state": {"method": "r²SCAN+rVV10", "program": "dft", "energy_above_hull_meV_per_atom": 386, "magnetic_order": "none"}, "notes_on_the_results": {"notes": ["Without the coupling, neither edge is a threefold level that lies clear of the other bands, so no split-off energy is given.", "The remaining notes are on the crystal's structure and ground state.", "In our tests on crystals of molecules, so narrow a gap in r²SCAN+rVV10 was typically 25 to 40% narrower than HSE06's, which may itself be too narrow."]}, "run_times": {"this_property": ["r²SCAN single point (48 atoms, 20 k-points): 12 s on 4 vCPUs (Intel Xeon).", "r²SCAN single point (48 atoms, 84 k-points): 8 s on 16 vCPUs (AMD EPYC).", "r²SCAN single point with band energies, 3 runs (48 atoms, 20 k-points): from 6 s (bands at 11 k-points) to 15 s (bands at 54 k-points) on 16 vCPUs, summing to 29 s.", "r²SCAN+SOC single point with band energies (48 atoms, 20 k-points, with a search for the band edges over many further k-points): 18 s on 16 vCPUs (Intel Xeon).", "Together these used 15 vCPU-minutes."]}}